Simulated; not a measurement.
{"series": "Guests making the same hops into vacancies of amorphous Ru₇₀Ta₃₀, in which only the guest changes", "guest": "Cu", "host": "amorphous Ru₇₀Ta₃₀", "what": "One Cu atom on a site of Ru, hopping into a vacancy of that site's element beside it. A real glass needn't diffuse by vacancies, which can close up, above all when it's warm.", "method": "Plane-wave PAW DFT in our DFT code, in neutral cells at the host's own lattice, with a Gaussian smearing of 0.1 eV and no vibrational terms. r²SCAN relaxed the atoms to about 0.025 eV/Å, and ran climbing-image elastic bands to 0.06, at the one k-point (¼, ¼, ¼) and without the program's default test that a top has only one unstable direction. Its energies are single points with a search for lower electronic states, on a shifted 2×2×2 mesh, with a smooth cutoff centred on 510 eV, and are extrapolated to no smearing. PBEsol and RPBE have the same structures, scaled to the host's volume in that functional, with no relaxation or search of their own, so a very low barrier can come out negative. They start from r²SCAN's state, or for a foreign guest from V to Ni afresh, with a moment on it.", "search": "The learned potential PET-MAD-S 1.6 tried 24 random vacancies, each with up to three of its nearest like atoms. 16 stayed open at both ends of a hop with a barrier, and each took its easiest such hop. r²SCAN ran 12 of them for the host's own atom, and these are among those that it confirmed. So they aren't a fair sample of all its sites, and probably favour that atom over a guest. A guest starts from that atom's band. The potential also relaxed three bowed paths for it, and r²SCAN ran the lowest that went another way, if that was about as low. Other neighbours' hops, and the vacancy's way back round the guest, weren't tried.", "definitions": "The substitution energy is that of exchanging a host atom for the guest, with both elements as reservoirs. It and the binding count from any lower state to which the host relaxed once its atom was put back (host_settled_by_eV). A vacancy's formation energy is against its own element too. The binding is positive where the guest makes the vacancy cheaper to form. The barrier is the path's top over its start. The activation over the host's own atom is the guest's barrier, less that atom's on the same hop and less the binding. An element's reference is its crystal, relaxed in each functional: face-centred cubic Cu; hexagonal close-packed Ru. A rate is (kT/h) exp(−barrier/kT), with that prefactor assumed, for a guest that is already at the start. It ignores the hop back, and so is no rate of diffusion. Neighbours lie within 0.45 Å of the sum of the two covalent radii. Charges and volumes are Bader's, and are null where the program warned of unstable basins at or beside the guest, and for Be, whose charges proved erratic. Moments are Hirshfeld's, and in a host that is otherwise no magnet a small one on the cell alone may be an artefact. atoms_near lists those within 3.6 Å of the guest, by their x, y and z from it in Å. band is at the one k-point, and gives each image's distance of the guest from its start in Å, and its energy in eV. Of the other bands, an unfinished one was usually stopped as too high, so its top is no saddle, and one to no well ends under 0.05 eV below its top. band's_warnings are the program's own codes. estimated_change_at_a_relaxed_volume_eV comes from the pressures and the bulk modulus, and isn't included in any value.", "lab_check": "This missed its check. In 14 cases in glasses of metals alone, changes between guests in the main method's mean activation over the host's own atom were set against those in measured activation energies of diffusion (Hahn et al., 1987; Dörner and Mehrer, 1991; Sharma et al., 1994; Faupel et al., 2003). They were off by a mean of 0.28 eV, or 99% of their measured size, and 3 of the 6 over 0.3 eV had the right sign. No barrier, binding, substitution energy or vacancy's energy was checked by itself.", "known_errors": "Sites differ, and one guest's barriers in one host scatter by a median 60% of their mean. A missed path leaves a barrier too high. Twice as many bowed paths from another seed moved 48 barriers by a mean of 0.000 eV (0.0% of their mean size). Going from the one k-point to the mesh moved 1309 barriers of voids and vacancies by a mean of 0.05 eV (5% of their mean size), and a 3×3×3 mesh then moved 16 voids' barriers by a mean of 0.02 eV (1% of their mean size). VASP's r²SCAN, on the same structures, differed from 23 barriers by a mean of 0.005 eV (0.5% of their mean size). The test of a top's order left 13 voids' barriers unchanged, 12 of them in metallic glasses. Three more, in trial cells of nitrides, gave no comparison, as the repeat found a lower start. No larger cell was tried.", "the_host": {"cells": "3 periodic cells with no surface, chosen from four or five for a low energy and no strong Bragg peak, though so small a cell can be partly ordered or demixed. Learned potentials quenched them from the melt (NEP89, under 1 GPa, at about 100 K/ps; PET-MAD-S 1.6 at about 60 K/ps). The learned PET-MAD-S 1.6 annealed each briefly and kept whichever of 460 or more local disturbances, swaps of unlike atoms among them, lowered it, and r²SCAN relaxed it to about zero stress. Such a glass can still settle further, and a deposited film can be more porous, less pure or crystalline.", "atoms_in_a_cell": {"Ru": 70, "Ta": 30}, "in_r²SCAN_without_spin": {"density_g_cm3": 13.65, "one_cell's_rough_bulk_modulus_GPa": 280, "states_at_the_Fermi_level_per_eV_and_atom": 0.82, "mean_Bader_charges_e": {"Ru": -0.55, "Ta": 1.28}}}, "over_the_hops": {"on_Ru_sites": {"substitution_energy_eV": {"count": 4, "mean": {"r²SCAN": 0.35, "PBEsol": 0.31, "RPBE": 0.37}, "r²SCAN's_range": [0.07, 0.56], "r²SCAN's_standard_error": 0.1, "methods'_agreement_beyond_0.05_eV": {"on_each_member's_sign": {"agree": 3, "disagree": 0, "too_close_to_tell": 1}, "on_each_pair's_order": {"agree": 5, "disagree": 0, "too_close_to_tell": 1}}}, "binding_to_the_vacancy_eV": {"count": 4, "mean": {"r²SCAN": 0.07, "PBEsol": 0.09, "RPBE": 0.11}, "r²SCAN's_range": [-0.02, 0.19], "r²SCAN's_standard_error": 0.05, "methods'_agreement_beyond_0.05_eV": {"on_each_member's_sign": {"agree": 2, "disagree": 0, "too_close_to_tell": 2}, "on_each_pair's_order": {"agree": 4, "disagree": 0, "too_close_to_tell": 2}}}, "barrier_eV": {"count": 4, "mean": {"r²SCAN": 0.31, "PBEsol": 0.27, "RPBE": 0.25}, "r²SCAN's_range": [0.2, 0.43], "r²SCAN's_standard_error": 0.05, "methods'_agreement_beyond_0.05_eV": {"on_each_member's_sign": {"agree": 4, "disagree": 0}, "on_each_pair's_order": {"agree": 4, "disagree": 0, "too_close_to_tell": 2}}}, "activation_over_the_host's_own_atom_eV": {"count": 4, "mean": {"r²SCAN": -0.24, "PBEsol": -0.21, "RPBE": -0.26}, "r²SCAN's_range": [-0.48, -0.08], "r²SCAN's_standard_error": 0.09, "methods'_agreement_beyond_0.05_eV": {"on_each_member's_sign": {"agree": 4, "disagree": 0}, "on_each_pair's_order": {"agree": 5, "disagree": 0, "too_close_to_tell": 1}}}}}, "hops": [{"hop": 1, "cell": 1, "between_sites_of": "Ru", "barrier_eV": {"r²SCAN": 0.2, "PBEsol": 0.2, "RPBE": 0.14}, "end_over_start_eV": {"r²SCAN": -0.99, "PBEsol": -1.0, "RPBE": -0.95}, "substitution_energy_eV": {"r²SCAN": 0.39, "PBEsol": 0.37, "RPBE": 0.41}, "binding_to_the_vacancy_eV": {"r²SCAN": 0.19, "PBEsol": 0.22, "RPBE": 0.22}, "activation_over_the_host's_own_atom_eV": {"r²SCAN": -0.1, "PBEsol": -0.13, "RPBE": -0.15}, "barrier_of_the_host's_own_atom_eV": {"r²SCAN": 0.1, "PBEsol": 0.12, "RPBE": 0.08}, "vacancy's_formation_energy_with_no_guest_eV": {"r²SCAN": 2.26, "PBEsol": 2.39, "RPBE": 2.13}, "log10_of_the_hop's_rate_per_s": {"100 °C": {"r²SCAN": 10.2, "PBEsol": 10.2, "RPBE": 11.0, "spread": 0.8}, "400 °C": {"r²SCAN": 11.7, "PBEsol": 11.6, "RPBE": 12.1, "spread": 0.5}}, "in_r²SCAN": {"with_no_vacancy": {"distance_from_the_site_Å": 0.1, "neighbours": {"Ru": {"count": 7, "shortest_Å": 2.47, "mean_Å": 2.65}, "Ta": {"count": 4, "shortest_Å": 2.57, "mean_Å": 2.79}}, "charge_e": -0.24, "volume_Å³": 11.9, "moment_μB": 0.0}, "at_the_start": {"neighbours": {"Ru": {"count": 6, "shortest_Å": 2.44, "mean_Å": 2.69}, "Ta": {"count": 5, "shortest_Å": 2.6, "mean_Å": 2.91}}, "charge_e": -0.26, "volume_Å³": 13.3, "moment_μB": 0.0, "atoms_near": "Ru 2.39 -0.17 0.46; Ru -1.56 1.53 1.19; Ta -0.68 -0.82 -2.37; Ru -2.52 0.04 -0.74; Ta 0.14 -2.74 -0.03; Ru -0.77 2.11 -1.58; Ru 1.99 0.87 -1.85; Ta 1.18 2.61 -0.05; Ru 1.74 -1.72 -1.69; Ta -2.17 -1.29 1.68; Ta 1.59 1.40 2.52; Ru -2.24 -2.59 -0.95"}, "at_the_top": {"neighbours": {"Ru": {"count": 4, "shortest_Å": 2.44, "mean_Å": 2.67}, "Ta": {"count": 5, "shortest_Å": 2.66, "mean_Å": 2.92}}, "charge_e": -0.21, "volume_Å³": 14.1, "moment_μB": 0.0, "atoms_near": "Ru -1.57 1.83 0.35; Ru 2.39 0.13 -0.46; Ta -2.22 -1.13 0.93; Ta 0.20 -2.56 -0.89; Ru -2.44 0.27 -1.49; Ta 1.65 1.66 1.72; Ru -0.79 0.97 2.67; Ta -0.49 -0.45 -3.01; Ta 1.24 2.84 -0.87; Ru 2.51 -2.29 0.27; Ru -0.69 2.33 -2.40; Ru 1.86 -1.52 -2.51; Ru -0.40 -3.23 1.29; Ru 2.09 1.12 -2.70"}, "moving_most_across_the_top": "the guest", "at_the_end": {"neighbours": {"Ru": {"count": 8, "shortest_Å": 2.55, "mean_Å": 2.72}, "Ta": {"count": 4, "shortest_Å": 2.74, "mean_Å": 2.87}}, "charge_e": -0.21, "volume_Å³": 12.7, "moment_μB": 0.0}, "jump_Å": 2.43, "neighbours_left_behind": 6, "other_atoms_that_moved_over_1_Å": [], "band": [[0.0, 0.0], [0.4, 0.09], [0.9, 0.18], [1.2, 0.11], [1.7, -0.34], [2.1, -0.83], [2.4, -1.06]], "moved_with_spin": false, "rise_in_the_cell's_pressure_from_start_to_top_GPa": 0.01, "estimated_change_at_a_relaxed_volume_eV": {"barrier": 0.0}}}, {"hop": 2, "cell": 1, "between_sites_of": "Ru", "barrier_eV": {"r²SCAN": 0.43, "PBEsol": 0.38, "RPBE": 0.36}, "end_over_start_eV": {"r²SCAN": 0.02, "PBEsol": -0.07, "RPBE": 0.02}, "substitution_energy_eV": {"r²SCAN": 0.39, "PBEsol": 0.37, "RPBE": 0.38}, "binding_to_the_vacancy_eV": {"r²SCAN": 0.01, "PBEsol": 0.02, "RPBE": 0.05}, "activation_over_the_host's_own_atom_eV": {"r²SCAN": -0.3, "PBEsol": -0.23, "RPBE": -0.3}, "barrier_of_the_host's_own_atom_eV": {"r²SCAN": 0.73, "PBEsol": 0.59, "RPBE": 0.6}, "vacancy's_formation_energy_with_no_guest_eV": {"r²SCAN": 1.23, "PBEsol": 1.34, "RPBE": 1.17}, "log10_of_the_hop's_rate_per_s": {"100 °C": {"r²SCAN": 7.1, "PBEsol": 7.7, "RPBE": 8.1, "spread": 1.0}, "400 °C": {"r²SCAN": 9.9, "PBEsol": 10.3, "RPBE": 10.5, "spread": 0.6}}, "in_r²SCAN": {"with_no_vacancy": {"distance_from_the_site_Å": 0.1, "neighbours": {"Ru": {"count": 8, "shortest_Å": 2.56, "mean_Å": 2.76}, "Ta": {"count": 3, "shortest_Å": 2.6, "mean_Å": 2.65}}, "charge_e": -0.19, "volume_Å³": 12.2, "moment_μB": 0.0}, "at_the_start": {"neighbours": {"Ru": {"count": 8, "shortest_Å": 2.59, "mean_Å": 2.83}, "Ta": {"count": 4, "shortest_Å": 2.62, "mean_Å": 2.86}}, "charge_e": -0.18, "volume_Å³": 13.4, "moment_μB": 0.0, "atoms_near": "Ru 1.99 -1.49 0.72; Ta -2.13 -0.85 -1.26; Ta 1.42 1.82 1.28; Ru -1.18 1.94 1.39; Ru 1.68 -1.00 -1.89; Ru -2.27 -0.51 1.48; Ru 0.09 -2.66 -0.83; Ta -0.39 -2.22 1.79; Ru 0.08 0.03 2.98; Ru -0.80 0.60 -2.88; Ru 2.91 0.80 -0.50; Ta 1.43 1.71 -2.45"}, "at_the_top": {"neighbours": {"Ru": {"count": 5, "shortest_Å": 2.58, "mean_Å": 2.82}, "Ta": {"count": 4, "shortest_Å": 2.64, "mean_Å": 2.83}}, "charge_e": -0.13, "volume_Å³": 14.3, "moment_μB": 0.0, "atoms_near": "Ru -0.42 -0.21 -2.54; Ru -0.79 1.18 2.16; Ta -1.75 -1.74 -0.95; Ta 1.76 0.74 1.83; Ru -1.78 -1.38 1.87; Ta 1.79 0.98 -2.14; Ru 1.96 -1.66 -1.49; Ru -2.87 0.71 0.75; Ta -2.27 1.51 -1.48; Ru 3.33 0.15 -0.21; Ru 2.50 -2.13 0.95; Ru 0.53 -3.39 -0.39"}, "moving_most_across_the_top": "the guest", "at_the_end": {"neighbours": {"Ru": {"count": 7, "shortest_Å": 2.57, "mean_Å": 2.76}, "Ta": {"count": 4, "shortest_Å": 2.67, "mean_Å": 2.81}}, "charge_e": -0.21, "volume_Å³": 13.2, "moment_μB": 0.0}, "jump_Å": 2.12, "neighbours_left_behind": 7, "other_atoms_that_moved_over_1_Å": [], "band": [[0.0, 0.0], [0.1, 0.02], [0.1, 0.1], [0.2, 0.19], [0.6, 0.33], [1.0, 0.42], [1.4, 0.35], [1.7, 0.24], [2.1, 0.07], [2.1, 0.0], [2.1, -0.03]], "moved_with_spin": false, "rise_in_the_cell's_pressure_from_start_to_top_GPa": 0.04, "estimated_change_at_a_relaxed_volume_eV": {"barrier": 0.0}}}, {"hop": 3, "cell": 2, "between_sites_of": "Ru", "barrier_eV": {"r²SCAN": 0.32, "PBEsol": 0.26, "RPBE": 0.27}, "end_over_start_eV": {"r²SCAN": -0.8, "PBEsol": -0.86, "RPBE": -0.8}, "substitution_energy_eV": {"r²SCAN": 0.56, "PBEsol": 0.46, "RPBE": 0.55}, "binding_to_the_vacancy_eV": {"r²SCAN": 0.1, "PBEsol": 0.08, "RPBE": 0.15}, "activation_over_the_host's_own_atom_eV": {"r²SCAN": -0.48, "PBEsol": -0.38, "RPBE": -0.45}, "barrier_of_the_host's_own_atom_eV": {"r²SCAN": 0.7, "PBEsol": 0.56, "RPBE": 0.57}, "vacancy's_formation_energy_with_no_guest_eV": {"r²SCAN": 2.41, "PBEsol": 2.62, "RPBE": 2.3}, "log10_of_the_hop's_rate_per_s": {"100 °C": {"r²SCAN": 8.5, "PBEsol": 9.4, "RPBE": 9.2, "spread": 0.9}, "400 °C": {"r²SCAN": 10.7, "PBEsol": 11.2, "RPBE": 11.1, "spread": 0.5}}, "in_r²SCAN": {"with_no_vacancy": {"distance_from_the_site_Å": 0.1, "neighbours": {"Ru": {"count": 8, "shortest_Å": 2.48, "mean_Å": 2.57}, "Ta": {"count": 4, "shortest_Å": 2.6, "mean_Å": 3.1}}, "charge_e": -0.14, "volume_Å³": 11.2, "moment_μB": 0.0}, "at_the_start": {"neighbours": {"Ru": {"count": 8, "shortest_Å": 2.48, "mean_Å": 2.71}, "Ta": {"count": 4, "shortest_Å": 2.62, "mean_Å": 3.08}}, "charge_e": -0.12, "volume_Å³": 12.4, "moment_μB": 0.0, "atoms_near": "Ru -0.94 -1.85 -1.36; Ru -1.52 -0.54 1.93; Ru 1.24 -0.62 -2.16; Ru -0.39 2.02 1.56; Ru 1.14 -1.27 1.97; Ta 1.34 2.08 -0.85; Ru 2.69 -0.20 0.02; Ta -1.17 0.88 -2.46; Ru 1.55 -2.60 -0.31; Ru -1.11 2.86 -0.77; Ta -0.82 -3.15 0.95; Ta 2.26 1.37 2.24"}, "at_the_top": {"neighbours": {"Ru": {"count": 7, "shortest_Å": 2.46, "mean_Å": 2.66}, "Ta": {"count": 3, "shortest_Å": 2.55, "mean_Å": 2.92}}, "charge_e": -0.15, "volume_Å³": 12.7, "moment_μB": 0.0, "atoms_near": "Ru -0.01 -2.23 -1.05; Ru 0.68 1.61 1.76; Ru -0.74 -0.94 2.24; Ta -0.28 0.50 -2.49; Ru -0.19 2.55 -0.55; Ta 2.18 1.61 -0.63; Ru 1.73 -1.37 1.73; Ru -2.01 1.70 1.05; Ru 2.02 -0.93 -1.85; Ta -2.47 -1.69 -1.63; Ru -2.30 -2.55 0.69"}, "moving_most_across_the_top": "the guest", "at_the_end": {"neighbours": {"Ru": {"count": 7, "shortest_Å": 2.56, "mean_Å": 2.76}, "Ta": {"count": 4, "shortest_Å": 2.68, "mean_Å": 2.95}}, "charge_e": -0.19, "volume_Å³": 13.4, "moment_μB": 0.0}, "jump_Å": 2.09, "neighbours_left_behind": 6, "other_atoms_that_moved_over_1_Å": [], "band": [[0.0, 0.0], [0.1, 0.02], [0.3, 0.04], [0.1, 0.06], [0.0, 0.0], [0.4, 0.08], [1.0, 0.26], [1.3, 0.0], [1.7, -0.43], [2.2, -0.69], [2.1, -0.71]], "moved_with_spin": false, "rise_in_the_cell's_pressure_from_start_to_top_GPa": -0.25, "estimated_change_at_a_relaxed_volume_eV": {"barrier": -0.01}}}, {"hop": 4, "cell": 3, "between_sites_of": "Ru", "barrier_eV": {"r²SCAN": 0.29, "PBEsol": 0.25, "RPBE": 0.23}, "end_over_start_eV": {"r²SCAN": -0.39, "PBEsol": -0.44, "RPBE": -0.4}, "substitution_energy_eV": {"r²SCAN": 0.07, "PBEsol": 0.05, "RPBE": 0.13}, "binding_to_the_vacancy_eV": {"r²SCAN": -0.02, "PBEsol": 0.04, "RPBE": 0.02}, "activation_over_the_host's_own_atom_eV": {"r²SCAN": -0.08, "PBEsol": -0.12, "RPBE": -0.13}, "barrier_of_the_host's_own_atom_eV": {"r²SCAN": 0.39, "PBEsol": 0.33, "RPBE": 0.33}, "vacancy's_formation_energy_with_no_guest_eV": {"r²SCAN": 1.48, "PBEsol": 1.52, "RPBE": 1.36}, "log10_of_the_hop's_rate_per_s": {"100 °C": {"r²SCAN": 8.9, "PBEsol": 9.5, "RPBE": 9.8, "spread": 0.9}, "400 °C": {"r²SCAN": 10.9, "PBEsol": 11.3, "RPBE": 11.4, "spread": 0.5}}, "in_r²SCAN": {"with_no_vacancy": {"distance_from_the_site_Å": 0.1, "neighbours": {"Ru": {"count": 6, "shortest_Å": 2.51, "mean_Å": 2.61}, "Ta": {"count": 5, "shortest_Å": 2.47, "mean_Å": 2.75}}, "charge_e": -0.38, "volume_Å³": 11.9, "moment_μB": 0.0}, "at_the_start": {"neighbours": {"Ru": {"count": 5, "shortest_Å": 2.47, "mean_Å": 2.62}, "Ta": {"count": 5, "shortest_Å": 2.49, "mean_Å": 2.75}}, "charge_e": -0.4, "volume_Å³": 12.8, "moment_μB": 0.0, "atoms_near": "Ru -1.66 -1.65 -0.78; Ta -0.66 1.25 -2.05; Ru 2.40 -0.42 0.57; Ru -1.07 1.67 1.61; Ta 0.64 -0.09 2.52; Ru 0.55 -2.56 0.37; Ta 1.26 -1.55 -1.92; Ta 1.16 2.62 0.18; Ru 1.92 0.99 -1.94; Ta -2.85 0.91 -0.01"}, "at_the_top": {"neighbours": {"Ru": {"count": 5, "shortest_Å": 2.37, "mean_Å": 2.66}, "Ta": {"count": 5, "shortest_Å": 2.48, "mean_Å": 2.9}}, "charge_e": -0.34, "volume_Å³": 13.4, "moment_μB": 0.0, "atoms_near": "Ru -1.08 -1.29 -1.66; Ta 1.45 0.60 1.92; Ru -0.33 2.29 0.93; Ru 1.21 -2.18 -0.42; Ta -2.26 1.49 -0.62; Ta 0.08 1.52 -2.36; Ru 2.93 0.10 -0.16; Ru 0.34 -2.12 2.02; Ta -2.11 0.22 2.16; Ta 1.96 -1.04 -2.60; Ta -3.30 -1.35 -0.49"}, "moving_most_across_the_top": "the guest", "at_the_end": {"neighbours": {"Ru": {"count": 6, "shortest_Å": 2.56, "mean_Å": 2.75}, "Ta": {"count": 5, "shortest_Å": 2.6, "mean_Å": 2.85}}, "charge_e": -0.39, "volume_Å³": 13.5, "moment_μB": 0.0}, "jump_Å": 2.55, "neighbours_left_behind": 5, "other_atoms_that_moved_over_1_Å": [], "band": [[0.0, 0.0], [0.4, 0.14], [1.1, 0.33], [1.6, 0.15], [2.1, -0.11], [2.4, -0.27], [2.5, -0.35]], "moved_with_spin": false, "rise_in_the_cell's_pressure_from_start_to_top_GPa": -0.06, "estimated_change_at_a_relaxed_volume_eV": {"barrier": 0.0}}}], "run_times": ["r²SCAN relaxations and elastic bands in our DFT code, for a hop into a vacancy, 7 runs (99 atoms): 30 to 74 s each on one H200.", "searches for lower electronic states, and single points in r²SCAN, PBEsol and RPBE, in our DFT code, 14 runs (99 to 100 atoms): 44 to 164 s each on one H200.", "a search for paths on the learned potential PET-MAD-S 1.6, 4 runs (99 atoms): 134 to 450 s each on 4 vCPUs (AMD EPYC, Intel Xeon).", "r²SCAN relaxations in our DFT code, of a guest on the host's site, 4 runs (100 atoms): 13 to 22 s each on one H200.", "r²SCAN relaxations and elastic bands in our DFT code, for a hop into a vacancy (99 atoms): 37 s on one H100.", "r²SCAN relaxation of an element's crystal in our DFT code, 2 runs (1 to 2 atoms): 9 to 12 s each on 8 vCPUs (AMD EPYC).", "PBEsol relaxation of an element's crystal in our DFT code, 2 runs (1 to 2 atoms): 7 to 9 s each on 8 vCPUs (AMD EPYC).", "RPBE relaxation of an element's crystal in our DFT code, 2 runs (1 to 2 atoms): 8 s each on 8 vCPUs (AMD EPYC).", "searches for lower electronic states, and single points in r²SCAN, PBEsol and RPBE, in our DFT code (100 atoms): 60 s on one H100."]}